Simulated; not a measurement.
{"material": "amorphous Ta₅₇La₄₃ oxide", "nominal_atomic_percent": {"La": 14.01, "O": 67.43, "Ta": 18.57}, "how_its_cells_were_made": "The learned potential PET-MAD-S 1.6 cooled 6 melts of about 98 atoms (starting temperature 4300 to 4500 K) at 95 to 99 K/ps, with its pressure corrected to DFT's, to 45% of their starting temperature, and then to 300 K in a few ps. VASP, in r²SCAN+rVV10 without spin, then relaxed each glass's atoms and volume at 0 K. Springs kept the hot anions from pairing. So fast a quench leaves more disorder than a real glass has, and the composition may really crystallise or unmix.", "cell": "Number 6 of 6. One cell's values scatter about the glass's.", "atoms_in_the_cell": {"La": 14, "O": 66, "Ta": 18}, "structure": {"method": "A learned potential's quench, last relaxed in r²SCAN+rVV10 by our DFT code.", "cubic_cell_side_angstrom": 11.191, "positions_angstrom": {"La": [[1.24, 6.55, 10.25], [9.68, 5.66, 7.62], [6.15, 7.64, 7.52], [3.13, 7.94, 5.23], [6.17, 0.47, 9.89], [8.97, 8.7, 5.09], [8.78, 1.23, 7.14], [6.64, 10.34, 2.41], [1.57, 10.96, 10.59], [3.36, 1.76, 7.73], [8.53, 3.81, 4.45], [7.07, 3.54, 1.09], [2.82, 0.09, 3.54], [3.38, 4.9, 3.05]], "O": [[10.97, 1.49, 10.48], [2.58, 8.8, 2.8], [3.59, 1.46, 10.14], [11.1, 1.46, 6.92], [8.63, 10.59, 3.63], [6.63, 2.27, 8.34], [6.02, 3.7, 5.4], [5.1, 9.16, 5.81], [2.22, 5.75, 5.54], [1.83, 11.04, 8.28], [10.29, 7.47, 9.42], [1.09, 5.88, 7.99], [8.56, 11.08, 9.14], [3.54, 6.67, 0.74], [8.46, 2.12, 10.86], [5.57, 1.43, 0.9], [7.99, 5.64, 2.82], [10.36, 9.96, 10.56], [7.5, 10.13, 6.58], [4.55, 6.95, 3.68], [8.48, 7.21, 0.56], [3.95, 6.72, 7.12], [9.36, 4.49, 0.73], [7.43, 8.61, 9.58], [1.36, 6.79, 3.46], [10.53, 10.59, 5.28], [3.17, 5.29, 9.41], [5.33, 6.89, 9.75], [5.16, 11.02, 7.9], [4.63, 1.45, 5.92], [1.44, 3.82, 4.11], [0.83, 1.34, 3.67], [7.14, 2.31, 3.14], [5.67, 4.76, 2.97], [2.47, 1.07, 1.28], [7.0, 6.37, 5.45], [4.31, 10.27, 1.91], [5.35, 0.11, 4.11], [5.71, 8.43, 0.96], [10.76, 4.16, 5.83], [10.05, 7.8, 2.9], [7.14, 8.19, 3.39], [6.27, 5.72, 0.49], [7.09, 1.25, 5.57], [3.37, 4.05, 0.87], [10.6, 9.83, 7.73], [1.86, 9.77, 5.61], [10.53, 6.79, 5.6], [7.67, 10.73, 0.38], [1.59, 8.7, 0.55], [10.4, 5.06, 3.25], [8.67, 7.9, 7.43], [0.64, 4.33, 10.72], [3.64, 9.6, 10.59], [8.27, 3.66, 6.69], [4.46, 4.01, 7.55], [9.76, 3.75, 8.95], [1.97, 3.47, 6.8], [0.28, 10.04, 2.77], [0.13, 6.68, 1.11], [9.93, 1.96, 4.62], [4.13, 2.41, 3.12], [9.87, 0.76, 1.66], [5.28, 3.6, 10.61], [7.01, 5.42, 8.18], [2.01, 1.08, 5.79]], "Ta": [[3.85, 2.16, 0.67], [5.63, 2.15, 4.32], [10.31, 3.32, 10.6], [6.38, 6.49, 3.71], [3.67, 8.75, 1.02], [0.75, 8.25, 2.28], [2.76, 5.19, 7.38], [0.71, 2.49, 5.31], [10.29, 0.31, 3.49], [0.4, 5.54, 4.69], [6.75, 7.46, 10.98], [9.36, 8.99, 8.9], [5.83, 10.91, 6.12], [4.49, 5.32, 10.78], [9.3, 0.33, 11.04], [6.42, 3.85, 7.37], [0.78, 10.85, 6.7], [9.57, 6.21, 1.81]]}}, "density": {"method": "The volume that VASP's r²SCAN+rVV10 gave after the learned potential's quench.", "known_error": "It was 4% from the measured density (root mean square) in 45 oxide glasses and dense films.", "g_per_cm3": 7.41}, "thermal_conductivity": {"method": "Calculated by the harmonic theory of Allen and Feldman, in r²SCAN+rVV10 without spin, by our plane-wave PAW DFT code. That relaxed the cell's atoms again at its volume, to 0.003 eV/Å, and found its force constants by perturbation theory, at 500 eV and Γ. They were interpolated to 4×4×4 wavevectors, with the long-ranged forces of the Born charges. A mode's diffusivity sums its couplings to the others by the heat flux, and we gave that sum's delta function a Gaussian's standard deviation of 1 meV, which is four spacings of the lower half of the modes. The modes have Bose–Einstein statistics, and the structure is frozen at every temperature. Anharmonicity, the long free paths of sound waves, any electrons' heat and a film's interfaces are left out.", "known_error": "It usually reads low, and it failed its check on films. For about 55 bulk oxide glasses at room temperature, it gave a median 0.8 of the measured value, and 0.65 to 1.1 for eight in ten. About a quarter of those were measured as diffusivities, which we multiplied by our own heat capacities. For 19 oxide and nitride films the median was 0.8 too, but that range was 0.5 to 1.6, and it predicted the changes between one laboratory's films no better than assuming none. In–Zn and In–Ga–Zn oxides read 0.45 to 0.75, and no oxide of Hf or Zr could be checked. Other temperatures are nearly unchecked, and the cold values can be much lower still, as Si₃N₄'s was at 100 K.", "cautions": ["Some of these results are doubtful; see the notes after them."], "at_300_k_w_per_m_k": 0.714, "along_x_y_and_z_at_300_k_w_per_m_k": [0.725, 0.737, 0.68], "by_temperature_w_per_m_k": {"100 K": 0.387, "150 K": 0.511, "200 K": 0.602, "250 K": 0.667, "300 K": 0.714, "400 K": 0.772, "500 K": 0.805, "600 K": 0.825}, "notes_on_the_results": {"cautions": ["In this cell, some interpolated modes away from Γ are imaginary, and are left out."]}}, "dielectric_response": {"method": "Perturbation theory in r²SCAN+rVV10 by our DFT code, on a shifted 2×2×2 mesh, with the ions' part from the harmonic modes at Γ. One soft mode can dominate that part in a cell.", "known_error": "These weren't themselves checked against measurements. In 356 oxide cells both constants were a median 2% above those of a method in VASP, whose static constant erred by about 25% against measured oxides. That one was 1.6 to 1.8 times too high for five of nine films with much La or Zr, and only 0.4 to 0.6 of the four highest measured constants, those of Nb₂O₅, SrTa₂O₆, LaLuO₃ and a bismuth borate.", "electronic_dielectric_constant": 4.33, "static_dielectric_constant": 23.4, "mean_born_charges_e": {"La": 4.36, "O": -2.53, "Ta": 5.88}}, "run_times": ["r²SCAN+rVV10 relaxation, perturbation theory with a field and Allen–Feldman sums in our DFT code (98 atoms): 806 s on 16 vCPUs (AMD EPYC)."]}